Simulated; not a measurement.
{"formula": "CsAuS", "space_group": "Cmcm", "property": "Seebeck coefficient against doping and temperature", "of": {"carriers": "electrons"}, "method": {"name": "Boltzmann equation at a constant relaxation time, on r²SCAN's bands with spin–orbit coupling and without rVV10", "program": "The DFT code and BoltzTraP2 26.3.1", "known_error": "In our only tests with gaps over 1 eV in r²SCAN, on three oxides and TiCoSb, whose gaps reach 2.2 eV, it fell short of all 14 measured coefficients, typically by a third."}, "notes": ["BoltzTraP2 interpolated the bands from 228 k-points that symmetry leaves distinct, and misses further points near the edges by about 1 meV.", "Each mass is that of one parabolic band with as many electrons and the same conductivity or Seebeck coefficient.", "The values without an axis are for grains of all orientations side by side.", "While one sign of carrier conducts, the coefficient depends on how the relaxation time changes with energy, and not on its length. The second set of values has scattering in proportion to the density of states, which in doped crystals missed measurements by more, nearly always falling short, and sometimes had the wrong sign.", "Doping only moves the Fermi level in the static crystal's bands, which is crude at 10²¹ per cm³. Phonon drag and polarons are left out, and whether the crystal can be so doped or so heated isn't calculated.", "The remaining notes are on the crystal's structure and ground state.", "The gap in r²SCAN+rVV10 is typically 20 to 30% too narrow, by our tests.", "With spin–orbit coupling a gap in r²SCAN+rVV10 is usually too narrow, so it needn't be nearer the real one than the gap without."], "caution": "The crystal's structure or ground state is in some doubt; see the notes after the results.", "structure": {"cell": {"a": 6.92, "b": 8.431, "c": 6.633}, "sites": [["Cs", "4c", 0, 0.377, 0.25], ["Au", "4a", 0, 0, 0], ["S", "4c", 0, 0.8076, 0.25]], "relaxed_in": "r²SCAN+rVV10", "starting_structure": "a calculated one from the Materials Project"}, "values": {"net_doping_per_cm3": [1e+18, 1e+19, 1e+20, 1e+21], "seebeck_coefficient_microvolt_per_K": {"300 K": [-453, -258, -89, -37], "600 K": [-537, -340, -156, -71], "900 K": [-597, -400, -213, -102]}, "seebeck_coefficient_with_scattering_by_density_of_states_microvolt_per_K": {"300 K": [-415, -222, -65, 6], "600 K": [-494, -297, -113, -3], "900 K": [-537, -340, -149, -15]}, "seebeck_coefficient_by_axis_microvolt_per_K": {"a": {"300 K": [-444, -249, -83, -48], "600 K": [-532, -335, -156, -91], "900 K": [-605, -408, -227, -124]}, "b": {"300 K": [-477, -280, -104, -41], "600 K": [-562, -364, -176, -77], "900 K": [-622, -425, -235, -109]}, "c": {"300 K": [-447, -252, -84, -27], "600 K": [-528, -331, -146, -57], "900 K": [-581, -384, -195, -84]}}, "conductivity_over_relaxation_time_1e18_per_ohm_m_s": {"300 K": [0.047, 0.47, 4.8, 40], "600 K": [0.047, 0.47, 4.7, 40], "900 K": [0.046, 0.46, 4.5, 39]}, "conductivity_over_relaxation_time_by_axis_1e18_per_ohm_m_s": {"a": {"300 K": [0.025, 0.25, 2.3, 24], "600 K": [0.023, 0.23, 2.2, 24], "900 K": [0.023, 0.23, 2.2, 24]}, "b": {"300 K": [0.031, 0.32, 3.9, 46], "600 K": [0.037, 0.38, 4.1, 46], "900 K": [0.041, 0.41, 4.3, 45]}, "c": {"300 K": [0.086, 0.86, 8.2, 49], "600 K": [0.081, 0.81, 7.7, 49], "900 K": [0.074, 0.74, 7.0, 47]}}, "fermi_level_above_the_conduction_band_bottom_eV": {"300 K": [-0.07, -0.01, 0.1, 0.43], "600 K": [-0.2, -0.07, 0.08, 0.42], "900 K": [-0.34, -0.16, 0.04, 0.39]}, "conductivity_mass_in_electron_masses": {"300 K": [0.6, 0.59, 0.59, 0.7], "600 K": [0.6, 0.6, 0.6, 0.71], "900 K": [0.61, 0.62, 0.63, 0.73]}, "seebeck_mass_in_electron_masses": {"300 K": [0.73, 0.72, 0.68, 1.2], "600 K": [0.7, 0.7, 0.7, 1.2], "900 K": [0.74, 0.75, 0.77, 1.2]}, "highest_power_factor_over_relaxation_time_1e10_W_per_m_K2_s": {"300 K": 5.4, "600 K": 20, "900 K": 40}, "doping_at_that_power_factor_per_cm3": {"300 K": 1e+21, "600 K": 1e+21, "900 K": 1e+21}, "seebeck_coefficient_at_that_power_factor_microvolt_per_K": {"300 K": -37, "600 K": -71, "900 K": -102}, "with_a_coefficient_of_at_least_100_microvolt_per_K": {"highest_power_factor_over_relaxation_time_1e10_W_per_m_K2_s": {"300 K": 4.2, "600 K": 12}, "doping_at_that_power_factor_per_cm3": {"300 K": 4e+19, "600 K": 3e+20}, "seebeck_coefficient_at_that_power_factor_microvolt_per_K": {"300 K": -141, "600 K": -101}}, "gap_of_these_bands_eV": 2.02}, "ground_state": {"method": "r²SCAN+rVV10", "program": "dft", "energy_above_hull_meV_per_atom": 0, "magnetic_order": "none"}, "notes_on_the_results": {"notes": ["The bands have a gap of 2.02 eV, against a gap of 2.17 eV without spin–orbit coupling.", "Within 0.3 eV of their bottom, the conduction bands have minima at Γ (one valley) and at the zone-boundary point k = (0, 1, 0) (one valley, 0.27 eV higher). Here k is in the reciprocal axes of the conventional cell. Valleys with a barrier of under 15 meV between them count as one.", "The highest power factor is sought among the dopings of 10¹⁷ to 10²¹ per cm³ that give the coefficient the carriers' own sign, and leave the Fermi level within 0.5 eV of the gap. At 300, 600 and 900 K it is still rising at one of those limits. At 300 and 600 K its coefficient is under 100 μV/K in size, so the carriers' own conduction of heat would leave a poor thermoelectric.", "The remaining notes are on the crystal's structure and ground state.", "Learned potentials relaxed some other structures of this formula and put them higher, and DFT didn't calculate them, so one may still be lower."]}, "run_times": {"this_property": ["r²SCAN single point, 2 runs (6 atoms): 5 s (60 k-points) and 6 s (192 k-points) on 4 vCPUs (AMD EPYC).", "r²SCAN single point with band energies, 4 runs (6 atoms, 60 k-points): from 6 s (bands at 8 k-points) to 8 s (bands at 76 k-points) on 4 vCPUs (AMD EPYC), summing to 28 s.", "r²SCAN+SOC single point with band energies, 3 runs (6 atoms, 60 k-points): from 14 s (bands at 42 k-points) to 18 s (bands at 139 k-points) on 16 vCPUs (Intel Xeon), summing to 48 s.", "BoltzTraP2, band interpolation and Boltzmann transport (6 atoms, 6 bands, 228 irreducible k-points): 4 s on 4 vCPUs (AMD EPYC).", "BoltzTraP2, band interpolation and search for valleys (6 atoms, 6 bands, 228 irreducible k-points): 2 s on 4 vCPUs (AMD EPYC).", "Together these used 16 vCPU-minutes."]}}